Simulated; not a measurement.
{"title": "Dissociative adsorption, on bare Si(100), with buckled dimers (p(2×2)): WCl₅ dissociates at its bond to Cl", "sort": "dissociative adsorption", "process": "Steps of this sort occur in chemical vapour and atomic layer deposition. These molecules and this surface are one of many combinations that were calculated for comparison, and need not be a working process.", "equation": "WCl₅ → WCl₄* + Cl*", "notation": "A star marks what is bound to the surface.", "surface": "bare Si(100), with buckled dimers (p(2×2))", "molecules": ["WCl₅, tungsten pentachloride"], "series": [{"series": "on several surfaces: WCl₅ dissociates at its bond to Cl", "what_changes": "the surface", "here": "bare Si(100), with buckled dimers (p(2×2))"}, {"series": "on bare Si(100), with buckled dimers (p(2×2)): MCl₅ dissociates at its bond to Cl", "what_changes": "the central atom M", "here": "W"}], "method": {"slab": "The slab was cut from the bulk crystal, with 7 atomic layers and an H-capped back. The lowest 2 layers and their H are held. The cell has r²SCAN+rVV10's own lattice constants. The p(2×2) buckling stands in for the real face's closely related c(4×2). For this record DFT relaxed all but the 32 held atoms of the slab's 72 (Si₅₆H₁₆), in a periodic cell of 10.87 by 10.87 Å at 90° (1.18 nm²) that is 27.5 Å high. Any DFT that went into making the slab beforehand, as for its lattice constants, was done in our DFT code, another plane-wave PAW code.", "dft": "Plane-wave PAW DFT in VASP 6.6.1, with a cutoff of 500 eV, a 2×2 mesh of k-points shifted from Γ by 0.5 and 0.5 of a step, Gaussian smearing of 0.01 eV and a dipole correction. Each gas is one molecule in a box, at the same cutoff. The PAW datasets are VASP's Cl_h, H_GW, Si and W_sv_GW, whose projectors are applied in real space on slabs. Structures were converged on r²SCAN+rVV10's own forces, to 0.03 eV/Å unless a doubt says otherwise, by our optimiser, in which a learned potential only chooses the next point. Each energy is then a single point from a fresh start, with its total moment held at a whole number. Where a closed shell on a slab had orbitals that polarise easily, or a narrow gap, a start with opposed moments was tried too, and a triplet if that won, if the gap was narrow or, in r²SCAN+rVV10, if one atom had filled and empty levels close together. A molecule with a small gap was tried at other total moments. Other methods began from r²SCAN+rVV10's moments, and on a slab kept an open shell's total. The lowest state is given, and that search can miss a lower one. The values in HSE06-D3(BJ), rev-vdW-DF2 and RPBE are such single points on r²SCAN+rVV10's structures, and not those methods' own minima or saddles. RPBE has no dispersion term, so can put a state that dispersion binds, as it does a large adsorbed molecule, far too high. Short launches in RPBE start each run, seed its spins, and print the charges of r²SCAN+rVV10's orbitals, which they then hold still. Their energies and forces, of which VASP can warn, aren't used.", "search": "Paths were searched with the potential PET-MAD (PET-MAD-S 1.6, learned from r²SCAN without spin), with D3(BJ) added. From 8 choices of reacting atoms it relaxed 309 poses with the bonds half made, tried to climb from 51 of them to saddles, and drove the bonds from 30 other starts, and found 14 paths, repeats included. The choices were of these sorts: with the molecule's W brought to a Si atom bonded to three Si, and its Cl to a Si atom bonded to three Si, across the bond between those; with the molecule's W brought to a Si atom bonded to three Si, and its Cl to a Si atom bonded to three Si. A second learned potential made 150 further searches for saddles and relaxed 200 poses of the adsorbed gas. One of the lowest paths was then tried in DFT. A lower path, or another reaction altogether, may exist. Any barrier between the gas and the path's start wasn't searched for in DFT."}, "known_errors": ["This sort of step missed our check against measurements. Against 2 measured activation energies of water's and methanol's sticking on Si(001), with zero-point terms added, r²SCAN+rVV10 was off by 0.45 eV on average (123% of their mean size), and too low in each. On the same structures the error was 0.27 eV (74%) in HSE06-D3(BJ), 0.33 eV (92%) in rev-vdW-DF2, 0.15 eV (40%) in RPBE. An apparent activation energy of sticking is only a rough measure of the saddle's energy from the gas. No precursor was checked. These checks, and any counts of repeated searches, are from calculations in our DFT code, another code. On our DFT code's structures for 81 cases, VASP's barriers and energies differed from that code's by a mean 0.016 eV in r²SCAN+rVV10 (1.4% of their mean size), by 0.009 eV or less in HSE06-D3(BJ) and RPBE (under 1%), and by 0.031 eV in rev-vdW-DF2 (3%). In the 38 quickest of 64 cases that were repeated whole, r²SCAN+rVV10's values differed by a median 0.013 eV (1%). But three of those searches ended with another path or site, and had values up to fourfold, or 1.5 eV, apart.", "In 97 random steps of this kind, searched with one potential, a second search with twice the tries found a path more than 0.1 eV lower, or one with no barrier, in 16, where barriers averaged 0.9 eV. Three slower ones hadn't ended, and neither search can find a mechanism that wasn't among its routes.", "In our DFT code, a finer k-mesh moved barriers and reaction energies by under 0.01 eV on average (under 1%), and by 0.17 eV at most.", "Energies are electronic ones, extrapolated to no smearing, with no zero-point, thermal or entropy terms and no spin–orbit coupling. They hold for this slab and coverage, and the slab's size wasn't varied for this case."], "doubts": ["Some of these results are doubtful; see the notes after them."], "reacting_bonds": {"site_and_mechanism": "with the molecule's W brought to a Si atom bonded to three Si, and its Cl to a Si atom bonded to three Si, across the bond between those", "bonds_to_form": ["W73–Si50", "Cl74–Si53"], "bonds_to_break": ["W73–Cl74"], "bonds_free_to_break_or_stay": ["Si50–Si53"]}, "outcome": "No barrier was found along this path. DFT followed it downhill to the reacted state. It starts 0.32 eV below the reactants apart, with the gas's nearest atom 3.7 Å from one of the surface's.", "values": [{"quantity": "barrier from the path's start to its end", "definition": "No saddle was found, in r²SCAN+rVV10. The other methods didn't test that.", "eV": null, "withheld_because": ["The single point of the path's end, whose energy is the one used, lies 0.28 eV above the run that made its structure, so the two are probably in different electronic states."]}, {"quantity": "reaction energy, with further reactions", "definition": "The energy of the path's end less that of the reactants apart. It's negative where the step releases energy. The product is the minimum in which this path ends, and may not be the lowest. It isn't that of the equation as written, since other bonds have changed too (in the path's end, Si49–Cl75 formed, and W73–Cl75 parted).", "eV": null, "withheld_because": ["The single point of the path's end, whose energy is the one used, lies 0.28 eV above the run that made its structure, so the two are probably in different electronic states."]}], "notes": ["In HSE06-D3(BJ) the atoms' moments differ much from r²SCAN+rVV10's in the path's end.", "In rev-vdW-DF2 the atoms' moments differ much from r²SCAN+rVV10's in the path's end.", "In RPBE the atoms' moments differ much from r²SCAN+rVV10's in the path's end.", "HSE06-D3(BJ)'s exact exchange is on VASP's coarser grid (PRECFOCK = Fast). "], "states": {"about": "All of these are r²SCAN+rVV10's, unless a key names another method. An atom's number is its place in the cell, and a bonded neighbour is any atom within about 1.3 times the sum of the covalent radii, which at a saddle can be a mere contact. Energies count from the surface before the step, with any arriving gas far away. An atom's moment is that within its Voronoi cell. A slab's gap and edges are those of the whole thin slab at its k-points, surface states and underside included, so they aren't the material's own. Those points omit Γ, so they can overstate even the slab's gap, and serve only to compare states. Where a molecule has no bound empty level, its LUMO is a state of its box. The dipole is the whole cell's, and is positive where its positive end is on top. Bader's charges are left out where their basins were doubtful, and on a slab with covalent bonds between like atoms, where their signs can mislead. Hirshfeld's are on another scale, and are usually several times smaller. ", "in_order": [{"state": "the surface before the step", "is": "a minimum", "lengths_Å": {"Si50–Si53": 2.34}, "bonded_neighbours_Å": {"Si50": "Si53 2.34, Si42 2.38, Si41 2.38", "Si53": "Si44 2.33, Si45 2.33, Si50 2.34"}, "hirshfeld_charges_e": {"Si50": -0.08, "Si53": 0.1}, "gap_eV": {"r²SCAN+rVV10": 0.44, "HSE06-D3(BJ)": 0.8}, "band_edges_from_the_vacuum_eV": {"r²SCAN+rVV10": {"highest_filled": -5.35, "lowest_empty": -4.9}, "HSE06-D3(BJ)": {"highest_filled": -5.5, "lowest_empty": -4.7}}, "dipole_e_Å": -0.22}, {"state": "the arriving gas", "is": "a molecule of WCl₅", "lengths_Å": {"W73–Cl74": 2.31}, "bonded_neighbours_Å": {"W73": "Cl78 2.23, Cl77 2.23, Cl75 2.24, Cl76 2.31, Cl74 2.31", "Cl74": "W73 2.31"}, "hirshfeld_charges_e": {"Cl74": -0.21}, "moments_muB": {"molecule": 1.0, "W73": 0.79}, "homo_lumo_gap_eV": {"r²SCAN+rVV10": 0.53, "HSE06-D3(BJ)": 1.55}}, {"state": "the path's start", "is": "no minimum, but the point from which DFT's free relaxation began, as the potential's search placed it", "energy_eV": -0.32, "lengths_Å": {"W73–Si50": 4.65, "Cl74–Si53": 4.19, "W73–Cl74": 2.32, "Si50–Si53": 2.33}}, {"state": "the path's end", "is": "a minimum", "lengths_Å": {"W73–Si50": 2.46, "Cl74–Si53": 2.08, "W73–Cl74": 4.34, "Si50–Si53": 2.44}, "bonded_neighbours_Å": {"Si50": "Si42 2.38, Si41 2.38, Si53 2.44, W73 2.46", "Si53": "Cl74 2.08, Si45 2.36, Si44 2.36, Si50 2.44", "W73": "Cl77 2.22, Cl76 2.24, Cl78 2.24, Si50 2.46", "Cl74": "Si53 2.08"}, "hirshfeld_charges_e": {"Si50": -0.09, "Si53": 0.1, "Cl74": -0.11}, "moments_muB": {"cell": 1.0, "Si52": 0.65}, "gap_eV": {"r²SCAN+rVV10": 0.71, "HSE06-D3(BJ)": 1.11}, "dipole_e_Å": -0.15, "other_bonds_since_the_reactants": "Si49–Cl75 formed, and W73–Cl75 parted"}]}, "structures": {"about": "Positions in Å of the reacting groups and the atoms that hold them, with the vacuum along +z. The slab is periodic in its plane, so two bonded atoms may be printed a cell apart. The minima and saddles are r²SCAN+rVV10's.", "the path's start": "Si41 4.21 6.79 13.76; Si42 6.80 9.38 13.75; Si44 6.64 4.07 13.76; Si45 9.52 6.95 13.76; Si49 3.42 4.73 14.50; Si50 5.90 7.70 15.17; Si53 7.47 6.12 14.49; W73 5.60 8.25 19.77; Cl74 6.77 6.63 18.59; Cl75 3.70 7.44 18.89; Cl76 4.40 9.87 20.89; Cl77 6.44 7.51 21.70; Cl78 6.59 9.82 18.52", "the path's end": "Si41 4.16 6.74 13.72; Si42 6.85 9.40 13.68; Si44 6.73 4.15 13.72; Si45 9.48 6.93 13.74; Si49 3.18 4.95 14.90; Si50 5.96 7.64 15.00; Si53 7.70 5.93 14.91; W73 5.41 8.55 17.22; Cl74 8.28 5.32 16.81; Cl75 2.63 5.52 16.82; Cl76 3.36 9.40 16.86; Cl77 5.53 6.84 18.63; Cl78 7.06 10.04 17.42"}, "notes_on_the_results": {"doubts": ["Off the path, the search met a minimum at -3.17 eV in r²SCAN+rVV10, in which bonds have already changed (W73–Cl74 parted). So there may be an easier way, and no value counts from it.", "By the path's end, Si49–Cl75 formed, and W73–Cl75 parted too. The equation doesn't show that, and the energies include it."]}, "run_times": ["search for the step's paths with the learned potential PET-MAD and D3(BJ), 2 runs (78 atoms): 1,486 to 5,066 s each on 16 vCPUs (AMD EPYC, Intel Xeon).", "first guesses at the step's saddles with the learned potential PET-MAD and D3(BJ), 2 runs (78 atoms): 194 to 228 s each on 16 vCPUs (AMD EPYC, Intel Xeon).", "searches for saddles and their ends with a learned potential, and not DFT, 6 runs (78 atoms): 16 to 420 s each on one shared H100.", "turning groups about their bonds, with no energies, 2 runs: 2 to 3 s each on 4 vCPUs (AMD EPYC).", "relaxations with a learned potential, and not DFT, 3 runs (78 atoms): 23 to 32 s each on one shared H100.", "checks of the proposed structures with the learned potential PET-MAD and D3(BJ), 3 runs (78 atoms): 18 to 1,457 s each on 8 vCPUs (AMD EPYC).", "r²SCAN+rVV10 relaxation in VASP, with the learned potential PET-MAD choosing the steps, 11 runs (72 to 78 atoms): 902 to 7,313 s each on 32 vCPUs (AMD EPYC, Intel Xeon).", "r²SCAN+rVV10 single point in VASP, after a rough start in RPBE, 13 runs (72 to 78 atoms): 548 to 2,515 s each on 32 vCPUs (AMD EPYC, Intel Xeon).", "r²SCAN+rVV10 relaxation of a molecule in VASP, with the learned potential PET-MAD choosing the steps (6 atoms): 1,656 s on 8 vCPUs (Intel Xeon).", "r²SCAN+rVV10 single point of a molecule in VASP, after a rough start in RPBE (6 atoms): 889 s on 8 vCPUs (Intel Xeon).", "r²SCAN+rVV10 search for saddles and their ends in VASP, with the learned potential PET-MAD choosing the steps, 2 runs (78 atoms): 23,221 to 86,731 s each on 32 vCPUs (AMD EPYC, Intel Xeon).", "search for the lowest product with the learned potential PET-MAD and D3(BJ) (78 atoms): 181 s on 16 vCPUs (Intel Xeon).", "rev-vdW-DF2 single point of a molecule in VASP, after a rough start in RPBE (6 atoms): 3,749 s on 8 vCPUs (AMD EPYC).", "RPBE single point of a molecule in VASP, after a rough start in RPBE (6 atoms): 1,553 s on 8 vCPUs (AMD EPYC).", "HSE06-D3(BJ) single point of a molecule in VASP, after a rough start in RPBE (6 atoms): 915 s on 8 vCPUs (AMD EPYC).", "rev-vdW-DF2 single point in VASP, after a rough start in RPBE (72 atoms): 1,057 s on 16 vCPUs (Intel Xeon).", "RPBE single point in VASP, after a rough start in RPBE (72 atoms): 684 s on 16 vCPUs (Intel Xeon).", "HSE06-D3(BJ) single point in VASP, after a rough start in RPBE, 5 runs (72 to 78 atoms): 1,452 to 6,751 s each on 32 vCPUs (AMD EPYC, Intel Xeon).", "rev-vdW-DF2 single point in VASP, after a rough start in RPBE, 4 runs (78 atoms): 516 to 1,200 s each on 32 vCPUs (AMD EPYC, Intel Xeon).", "RPBE single point in VASP, after a rough start in RPBE, 4 runs (78 atoms): 489 to 749 s each on 32 vCPUs (AMD EPYC, Intel Xeon).", "r²SCAN+rVV10 force constants by finite differences in VASP, 5 runs (72 to 78 atoms): 1,862 to 20,414 s each on 32 vCPUs (AMD EPYC, Intel Xeon).", "r²SCAN+rVV10 force constants by finite differences in VASP (6 atoms): 20,051 s on 8 vCPUs (Intel Xeon)."]}